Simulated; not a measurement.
{"formula": "KNa3Cd4F12", "space_group": "Im-3", "property": "band gap", "method": {"name": "HSE06, without phonons or spin–orbit coupling, but for the values that name the coupling", "program": "dft"}, "values": {"band_gap_eV": 5.36, "gap_type": "indirect", "valence_top_at": "H", "conduction_bottom_at": "Γ", "least_direct_gap_eV": 5.4, "least_direct_gap_at": "Γ", "band_gap_with_spin_orbit_eV": 5.35}, "structure": {"cell": {"a": 8.39}, "sites": [["K", "2a", 0, 0, 0], ["Na", "6b", 0, 0.5, 0.5], ["Cd", "8c", 0.25, 0.25, 0.25], ["F", "24g", 0, 0.1821, 0.3042]], "relaxed_in": "r²SCAN", "starting_structure": "a calculated one from the Alexandria database"}, "ground_state": {"method": "r²SCAN", "program": "dft", "energy_above_hull_meV_per_atom": 28, "band_gap_eV": 4.03, "magnetic_order": "none"}, "notes_on_the_results": {"notes": ["The gap with spin–orbit coupling is HSE06's, less the 0.01 eV that the coupling takes from the gap in r²SCAN on this structure."], "on_the_method": {"known_error": "In our tests on ten ionic halides to which it gave 4 to 6 eV, HSE06 was 1.1 to 2.6 eV narrower than the measured band gap."}}, "run_times": {"this_property": ["HSE06 single point with band energies (20 atoms, 3×3×3 k-mesh, bands at 2 k-points): 25 s on 16 vCPUs (Intel Xeon).", "r²SCAN+SOC single point with band energies (20 atoms, 32 k-points, with a search for the band edges over many further k-points): 8 s on 16 vCPUs (AMD EPYC).", "Together these used 8.8 vCPU-minutes.", "Of these, the runs added for a study of the band edges with spin–orbit coupling (methods run: r²SCAN+SOC) used 2.1 vCPU-minutes.", "A calculation may also rest on runs that weren't added for it."]}}